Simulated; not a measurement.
{"formula": "TaNi9Sb2", "space_group": "P4/mmm", "property": "Mössbauer parameters", "of": {"nucleus": "121Sb"}, "method": {"name": "r²SCAN", "program": "dft", "known_error": "In our tests its isomer shifts missed 16 measured ones by 0.5 mm/s on average, and its quadrupole couplings missed 83 measured ones of various elements, three of them Sb's, by 10% in the median."}, "notes": ["The parameters are for atoms at rest. Velocities are for the γ ray of 37.13 keV. The coupling is eQVzz, for the ground level's tabulated quadrupole moment Q of −543 mb (Stone, IAEA, INDC(NDS)-0833, 2021).", "The hyperfine field rests on the calculated magnetic order, leaves out its orbital and dipolar parts, and isn't given as a value. At Sb in Pd₂MnSb it was 15% too large (Phys. Rev. C 13, OSTI 7362589).", "The isomer shift is against InSb, from the density at the nucleus by a straight line that is fitted to the measured shifts of 16 sites. In our tests that line put InSb itself at +0.47 mm/s, and not at zero. How well it ranks similar crystals hasn't been tested.", "Spin–orbit coupling is left out, which can move the gradients at and beside Ta and Sb. In our tests it moved some heavy elements' by next to nothing, and Bi's in Bi₂Se₃ by over half.", "The gradients are those of the magnetic state, whose order, uneven filling of the orbitals or slight distortion can give a site a gradient or an asymmetry that the structure's symmetry forbids."], "caution": "The crystal's structure or ground state is in some doubt; see the notes after the results.", "structure": {"cell": {"a": 3.668, "c": 11.089}, "sites": [["Ta", "1a", 0, 0, 0], ["Ni", "1c", 0.5, 0.5, 0], ["Ni", "2e", 0, 0.5, 0.5], ["Ni", "2h", 0.5, 0.5, 0.3288], ["Ni", "4i", 0, 0.5, 0.1593], ["Sb", "2g", 0, 0, 0.333]], "relaxed_in": "r²SCAN", "starting_structure": "a calculated one from the Alexandria database"}, "values": {"sites": {"Sb": {"isomer_shift_mm_per_s": 3.2, "quadrupole_coupling_mm_per_s": -1.17, "Vzz_1e21_V_per_m2": 2.66, "asymmetry": 0, "Vzz_axis": "along c", "contact_hyperfine_field_T": null}}}, "ground_state": {"method": "r²SCAN", "program": "dft", "energy_above_hull_meV_per_atom": 30, "magnetic_order": "antiferromagnetic", "kind_of_order_is_decided_in_this_method": false}, "notes_on_the_results": {"notes": ["At Sb the calculation gives a contact hyperfine field of size 7.2 T.", "By Löwdin's projections, Sb's valence shell holds 1.60 s and 3.70 p electrons, of which the p orbital along the axis of Vzz holds 1.23 electrons, and the two across it 1.23 each on average. These counts move charge from anions to cations, so they compare only between sites with like neighbours, and to about 0.03 electron. In our tests an imbalance of under 0.2 electron followed the gradient poorly. In a few test crystals an s electron was worth about −19 mm/s of shift, and a p electron +1.", "The remaining notes are on the crystal's structure and ground state.", "The magnetic order is undecided, since the lowest states are too close to rank with confidence. DFT often gives a metal weak moments that the real one lacks, so this one's may not be real."]}, "run_times": {"this_property": ["r²SCAN single point with electric field gradients, 2 runs (24 atoms, spin-polarised): 76 s (392 k-points) and 93 s (576 k-points) on 16 vCPUs (AMD EPYC).", "r²SCAN single point (24 atoms, 392 k-points, spin-polarised): 84 s on 16 vCPUs (AMD EPYC).", "Together these used 67 vCPU-minutes."]}}